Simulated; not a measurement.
{"material": "Pm-3m LaPd₃(100) on I4/mcm Mo₂B(211)", "family": "joints between two conductors", "design": {"substrate": "Mo2B", "film": "LaPd3", "fit": 1}, "method": "One abrupt interface between two stoichiometric slabs in vacuum, at 0 K, with the film strained to the substrate. Indices are on the axes of each space group's standard setting. Each crystal was relaxed beforehand in r²SCAN+rVV10 in VASP. The learned potential PET-MAD ranked its faces and endings, and with D3 chose the arrangement, and but for magnetic metals and some other magnets set the film's thinning and inner displacements and each slab's far face, which DFT holds as they are. r²SCAN+rVV10 in our DFT code (PAW, 480 eV, dipole correction) relaxed up to 6 Å on each side of the interface, and the same atoms of each slab alone, for up to three pairs of endings. The values are those of the pair with the highest work of separation less the cost of its two cuts, which is the potential's less what the bare slabs gain in DFT.", "check_against_measurements": {"summary": "The works were compared with published values for 30 pairs. The 6 pairs of solid elements, whose values rest on estimated surface energies, were 0.27 J/m² off (root mean square), but the 24 of a metal on a carbide, nitride or boride, mostly measured as liquid drops and then raised by 28% (the median by which the solid metals' calculated surface energies exceed their liquids' measured surface tensions), were 1.3 J/m² too high on average, and their differences hardly beat predicting none (1.15 against 1.26 J/m²). The work functions of 41 faces, nearly all of elements, were 0.31 eV off, and 0.11 eV too low on average. Works between other compounds, and the distance, are unchecked. About a fifth of the library was added after this comparison: most of its magnets, ordered alloys and semimetals, every crystal of over 24 atoms, and those with Pr, Nd or a noble gas.", "properties": {"work of separation": {"bar": "missed, with an error in a change of 1.18 J/m², against a bar of 0.45 and 1.44 for predicting no change", "least_change_taken_as_resolved": "1.45 J/m²"}, "contact potential": {"bar": "missed, with an error in a change of 0.41 eV, against a bar of 0.30 and 0.82 for predicting no change", "least_change_taken_as_resolved": "0.45 eV"}}}, "warnings": ["Nothing tests how far the two crystals would react in time, or whether this interface could be grown. Other faces, endings or oxygen contents can give very different values."], "caution": "Some of these results are doubtful; see the notes after them.", "substrate": {"formula": "Mo2B", "space_group": "I4/mcm", "lattice_lengths_A": [5.533, 5.533, 4.753], "face": "(211)", "cells_in_the_ending": 1, "outer_planes_before_relaxing": "MoB, Mo₂ at 0.5 Å, MoB at 1.0 Å, MoB at 2.3 Å", "on_the_relaxed_bare_face": "each element's outermost atom lies at a depth of 0.0 Å for B and 0.2 Å for Mo", "bare_work_function_eV": 4.78}, "film": {"formula": "LaPd3", "space_group": "Pm-3m", "lattice_lengths_A": [4.184, 4.184, 4.184], "face": "(100)", "cells_in_the_ending": 1, "outer_planes_before_relaxing": "Pd₂, LaPd at 2.1 Å", "on_the_relaxed_bare_face": "each element's outermost atom lies at a depth of 0.0 Å for Pd and 2.0 Å for La", "note": "The lattice lengths are the unstrained crystal's, and the bare levels the strained film's.", "bare_work_function_eV": 4.82}, "fit": "4 cells of LaPd₃(100) on 2 of Mo₂B(211), with [001] along [11-3], in 66.3 Å² and 120 atoms; the film is strained by −2.1% and −3.3% in the plane and +2.5% along its normal", "values": {"work_of_separation_J_per_m2": 4.07, "shortest_distance_across_A": 2.2, "contact_potential_eV": 0.04}, "standard_errors": {}, "definitions": {"work_of_separation_J_per_m2": "The energy to part the interface into two relaxed slabs, with the film still strained.", "shortest_distance_across_A": "The shortest distance between an atom of the substrate and one of the film.", "contact_potential_eV": "The film's work function less the substrate's, on the bare faces that join."}, "search": ["the learned potential PET-MAD, with D3's dispersion, relaxed 32 placings of 2 pairs of endings, and has a work of separation of 4.14 J/m² for this one", "Mo₂B ends, before relaxing and in one cell of its face, in MoB, Mo₂ at 0.5 Å, MoB at 1.0 Å, MoB at 2.3 Å", "LaPd₃ ends, before relaxing and in one cell of its face, in Pd₂, LaPd at 2.1 Å"], "other_endings": ["in the same DFT with LaPd₃ ending in LaPd, Pd₂ at 2.1 Å, which ranks 1.28 J/m² behind: contact potential −1.77 eV and work of separation 2.81 J/m², with a bare work function of 3.01 eV for LaPd₃ and Pd–B nearest across (its joined cell's furthest atom, of B, moved 0.38 Å)"], "bonding": "shortest distance across 2.20 Å (Pd–B, the film's atom first); contacts within 1.17 times their covalent radii and 0.7 Å of both atoms' shortest: Pd–B 7.5 per nm² at 2.20–2.32 Å, Pd–Mo 36.2 per nm² at 2.58–3.21 Å", "structure": {"cell_A": [[3.702, 7.242, 0.0], [-5.454, 7.242, 0.0], [0.0, 0.0, 38.4]], "symbols": "B Mo Mo Mo Mo B B Mo Mo Mo Mo B B Mo Mo Mo Mo B B Mo Mo Mo Mo B B Mo Mo Mo Mo B B Mo Mo Mo Mo B B Mo Mo Mo Mo B B Mo Mo Mo Mo B B Mo Mo Mo Mo B B Mo Mo Mo Mo B B Mo Mo Mo Mo B B Mo Mo Mo Mo B La Pd Pd Pd La Pd Pd Pd La Pd Pd Pd La Pd Pd Pd La Pd Pd Pd La Pd Pd Pd La Pd Pd Pd La Pd Pd Pd La Pd Pd Pd La Pd Pd Pd La Pd Pd Pd La Pd Pd Pd", "substrate_atoms": 72, "positions_from_the_learned_potential_A": [[0.95, 3.38, 7.02], [3.36, 6.93, 7.2], [-2.22, 11.13, 7.29], [-3.33, 8.63, 7.44], [1.0, 5.62, 7.63], [-0.96, 9.25, 7.52], [-2.51, 7.12, 9.08], [0.91, 3.44, 9.26], [-4.75, 7.69, 9.43], [-2.15, 12.39, 9.49], [-2.3, 9.44, 9.81], [1.05, 5.73, 9.96], [-0.36, 3.79, 11.21], [2.14, 7.22, 11.37], [1.98, 4.22, 11.67], [0.8, 1.82, 11.71], [-0.18, 6.05, 12.06], [-2.37, 9.4, 12.24], [-3.6, 7.69, 13.33], [-0.34, 3.8, 13.51], [-1.32, 8.05, 13.86], [2.08, 5.64, 13.91], [-3.54, 9.87, 14.21], [-0.16, 6.08, 14.35], [-2.45, 11.37, 15.62], [-3.67, 7.67, 15.75], [0.76, 4.67, 16.04], [-1.23, 9.42, 16.12], [3.17, 6.42, 16.35], [-3.47, 10.0, 16.52], [-4.96, 7.93, 17.78], [-2.38, 11.46, 17.93], [-2.64, 8.47, 18.16], [0.88, 6.03, 18.21], [0.69, 3.02, 18.53], [3.19, 6.56, 18.59], [0.08, 10.62, 7.02], [-1.22, 6.93, 7.2], [-1.34, 3.89, 7.29], [1.25, 8.63, 7.44], [-3.58, 5.62, 7.63], [-0.09, 2.0, 7.52], [2.07, 7.12, 9.08], [0.03, 10.68, 9.26], [-0.17, 7.69, 9.43], [-1.28, 5.15, 9.49], [-1.42, 2.2, 9.81], [-3.53, 5.73, 9.96], [-1.24, 11.03, 11.21], [-2.44, 7.22, 11.37], [-2.6, 4.22, 11.67], [-0.08, 9.06, 11.71], [-1.06, 13.3, 12.06], [-1.49, 2.16, 12.24], [0.97, 7.69, 13.33], [-1.22, 11.04, 13.51], [-0.44, 0.81, 13.87], [-2.5, 5.63, 13.92], [1.04, 9.87, 14.21], [-1.04, 13.31, 14.36], [-1.58, 4.13, 15.62], [0.91, 7.66, 15.75], [-0.13, 11.91, 16.07], [-0.35, 2.2, 16.14], [-1.43, 6.42, 16.32], [1.09, 9.96, 16.52], [-0.39, 7.89, 17.82], [-1.59, 4.25, 17.93], [1.95, 8.48, 18.19], [-3.7, 6.06, 18.27], [-0.14, 10.09, 18.53], [-1.37, 6.53, 18.59], [-0.95, 9.15, 31.38], [-1.85, 11.87, 30.98], [-0.03, 10.96, 29.09], [-2.78, 10.05, 29.09], [-0.96, 9.15, 26.91], [-1.86, 11.86, 26.92], [-0.07, 10.97, 24.83], [-2.79, 10.04, 24.77], [-0.86, 9.2, 22.51], [-1.92, 11.85, 22.82], [-0.49, 11.82, 20.42], [-2.67, 10.0, 20.39], [-2.81, 5.53, 31.38], [-3.7, 8.24, 30.98], [-1.88, 7.34, 29.09], [-4.63, 6.43, 29.09], [-2.81, 5.53, 26.91], [-3.71, 8.24, 26.92], [-1.88, 7.36, 24.76], [-4.64, 6.45, 24.77], [-2.79, 5.5, 22.65], [-3.67, 8.27, 22.7], [-2.21, 7.24, 20.53], [-4.9, 7.99, 20.04], [2.7, 7.34, 31.38], [-1.9, 2.81, 30.98], [-0.08, 1.9, 29.09], [0.87, 8.24, 29.09], [2.7, 7.34, 26.91], [-1.9, 2.81, 26.92], [-0.03, 1.89, 24.8], [0.86, 8.21, 24.81], [2.69, 7.38, 22.52], [-1.89, 2.83, 23.01], [-1.74, 2.82, 20.34], [0.49, 7.74, 20.35], [0.85, 3.72, 31.38], [-0.05, 6.43, 30.98], [1.77, 5.53, 29.09], [-0.98, 4.62, 29.09], [0.85, 3.72, 26.91], [-0.05, 6.43, 26.92], [1.77, 5.52, 24.77], [-0.94, 4.65, 24.82], [0.81, 3.66, 22.44], [-0.05, 6.42, 22.79], [2.41, 5.51, 20.36], [-0.46, 5.16, 20.3]], "relaxed_positions_A": [[0.95, 3.38, 7.02], [3.36, 6.93, 7.2], [-2.22, 11.13, 7.29], [-3.33, 8.63, 7.44], [1.0, 5.62, 7.63], [-0.96, 9.25, 7.52], [-2.51, 7.12, 9.08], [0.91, 3.44, 9.26], [-4.75, 7.69, 9.43], [-2.15, 12.39, 9.49], [-2.3, 9.44, 9.81], [1.05, 5.73, 9.96], [-0.36, 3.79, 11.21], [2.14, 7.22, 11.37], [1.98, 4.22, 11.67], [0.8, 1.82, 11.71], [-0.18, 6.05, 12.06], [-2.37, 9.4, 12.24], [-3.6, 7.69, 13.33], [-0.34, 3.8, 13.51], [-1.3, 8.04, 13.86], [2.06, 5.64, 13.92], [-3.51, 9.87, 14.25], [-0.19, 6.05, 14.38], [-2.43, 11.4, 15.63], [-3.66, 7.66, 15.74], [0.78, 4.65, 16.05], [-1.24, 9.44, 16.11], [3.19, 6.44, 16.36], [-3.48, 9.98, 16.58], [-4.94, 7.94, 17.8], [-2.37, 11.47, 17.97], [-2.6, 8.46, 18.16], [0.89, 6.03, 18.21], [0.67, 3.0, 18.57], [3.19, 6.52, 18.63], [0.08, 10.62, 7.02], [-1.22, 6.93, 7.2], [-1.34, 3.89, 7.29], [1.25, 8.63, 7.44], [-3.58, 5.62, 7.63], [-0.09, 2.0, 7.52], [2.07, 7.12, 9.08], [0.03, 10.68, 9.26], [-0.17, 7.69, 9.43], [-1.28, 5.15, 9.49], [-1.42, 2.2, 9.81], [-3.53, 5.73, 9.96], [-1.24, 11.03, 11.21], [-2.44, 7.22, 11.37], [-2.6, 4.22, 11.67], [-0.08, 9.06, 11.71], [-1.06, 13.3, 12.06], [-1.49, 2.16, 12.24], [0.97, 7.69, 13.33], [-1.22, 11.04, 13.51], [-0.42, 0.8, 13.86], [-2.52, 5.64, 13.92], [1.07, 9.87, 14.25], [-1.05, 13.29, 14.38], [-1.56, 4.16, 15.61], [0.91, 7.66, 15.74], [-0.1, 11.91, 16.09], [-0.36, 2.21, 16.14], [-1.4, 6.44, 16.37], [1.09, 9.96, 16.54], [-0.38, 7.9, 17.84], [-1.55, 4.24, 17.94], [1.98, 8.5, 18.22], [-3.72, 6.04, 18.32], [-0.13, 10.08, 18.53], [-1.35, 6.51, 18.65], [-0.98, 9.17, 31.43], [-1.88, 11.88, 31.02], [-0.05, 10.98, 29.13], [-2.8, 10.07, 29.13], [-0.98, 9.17, 26.96], [-1.88, 11.88, 26.97], [-0.09, 10.98, 24.86], [-2.81, 10.06, 24.8], [-0.89, 9.21, 22.52], [-1.92, 11.88, 22.86], [-0.56, 11.75, 20.44], [-2.74, 9.96, 20.39], [-2.83, 5.55, 31.43], [-3.73, 8.26, 31.02], [-1.9, 7.35, 29.13], [-4.65, 6.45, 29.13], [-2.83, 5.54, 26.96], [-3.73, 8.26, 26.97], [-1.91, 7.37, 24.8], [-4.66, 6.47, 24.81], [-2.82, 5.5, 22.68], [-3.7, 8.26, 22.72], [-2.27, 7.24, 20.55], [-4.93, 7.99, 20.07], [2.68, 7.36, 31.43], [-1.92, 2.83, 31.02], [-0.1, 1.92, 29.13], [0.85, 8.26, 29.13], [2.68, 7.35, 26.96], [-1.93, 2.83, 26.97], [-0.04, 1.91, 24.82], [0.83, 8.22, 24.85], [2.65, 7.4, 22.54], [-1.91, 2.84, 23.07], [-1.8, 2.81, 20.4], [0.43, 7.75, 20.33], [0.83, 3.74, 31.43], [-0.07, 6.45, 31.02], [1.75, 5.54, 29.13], [-1.0, 4.64, 29.13], [0.82, 3.73, 26.96], [-0.08, 6.45, 26.97], [1.75, 5.54, 24.8], [-0.96, 4.68, 24.86], [0.8, 3.68, 22.47], [-0.09, 6.45, 22.8], [2.38, 5.49, 20.4], [-0.49, 5.14, 20.32]], "largest_force_eV_per_A": 0.069}, "notes_on_the_results": {"warnings": ["The joined cell has rearranged, moving an atom of Pd in LaPd₃ by 1.9 Å, and another search could end elsewhere.", "Alone, the slab of LaPd₃ has rearranged, moving an atom of Pd by 2.0 Å, much as in the joined cell. Its bare levels are that slab's, and the work is measured against it."]}, "run_times": ["structure search with the learned potential PET-MAD and D3 (120 atoms): 193 s on 16 vCPUs (Intel Xeon).", "r²SCAN+rVV10 relaxation of a slab in our DFT code, 5 runs (48 to 120 atoms): 69 to 368 s each on 16 vCPUs (AMD EPYC, Intel Xeon).", "r²SCAN+rVV10 single point of a slab in our DFT code, 5 runs (48 to 120 atoms): 44 to 331 s each on 16 vCPUs (AMD EPYC, Intel Xeon)."]}